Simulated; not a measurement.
{"property": "adsorption energy", "adsorbate": "AsEt3", "adsorbate_name": "triethylarsine", "adsorbate_formula": "C6H15As", "surface": "α-cristobalite SiO₂(101) with 4.9 single silanols per nm²", "series": ["Adsorption of compounds of As on α-cristobalite SiO₂(101) with 4.9 single silanols per nm², changing the ligands", "Adsorption of the compounds MEt3 on α-cristobalite SiO₂(101) with 4.9 single silanols per nm², changing the central atom M", "Adsorption of AsEt3 on the metals, nitrides and oxides that meet in selective deposition, changing the surface"], "definition": "The energy of the slab with one adsorbate, less those of the relaxed clean slab and the free adsorbate, so that a negative one means binding. It has no zero-point, thermal or spin–orbit term.", "method": "Plane-wave PAW DFT, with a dipole correction and Gaussian smearing of 0.01 eV, extrapolated to none. r²SCAN+rVV10 relaxed the slabs at a cutoff of 570 eV with the Γ point. rev-vdW-DF2, RPBE-D3, HSE06-D3 and ωB97M-V are self-consistent single points on those structures, at 510 eV (570 for ωB97M-V). D3 is the dftd3 library's, with zero damping for RPBE and Becke–Johnson damping for HSE06. The free adsorbate is in a box, at Γ, relaxed from a conformer that the learned potential OrbMol chose. The DFT code's cutoffs are the middle of a smooth edge, and its single points have its search for lower electronic states. The slab's runs have no spin, and that with the adsorbate was tested for a magnetic state.", "slab": "The slab was cut from the bulk crystal, with two sheets of tetrahedra. Its lowest layers are held at the bulk's places, and their cut bonds are capped with H. Its top was annealed with the learned potential PET-MAD-S 1.6, and r²SCAN+rVV10 then chose among several forms. Its cell has 64 O, 32 Si and 16 H, and one adsorbate on one side, which is 0.61 per nm².", "search": "The learned potential PET-MAD with D3 and another learned potential proposed poses from 240 starts and 48 further moves. DFT took a few steps in 10 trials, and went on to relax 4. The search was for the whole molecule, and didn't look for its reactions, whose products may lie much lower. Starts were put in contact, so a barrier may lie between the gas and a structure here.", "known_errors": "Against 14 measured energies of small molecules on hydroxylated silica, r²SCAN+rVV10 failed our check. It missed them by 0.51 eV on average (95% of their mean), mostly binding too strongly, and changes between like cases by 0.30 eV (326%). The other methods' errors in the energies were 83% in rev-vdW-DF2, 78% in RPBE-D3, 101% in HSE06-D3 and 93% in ωB97M-V. All but one of those cases set a powder against the best site of a small patch of glass, which has deep hollows and strained Si. They leave out additions across a Si–O bond, by a rule made after the first results. On quartz, the one crystal, r²SCAN+rVV10's error was 5%. None of those adsorbates had As. In 76 adsorptions of molecules on silicon and, less often, its oxide and nitride, mostly weak ones, the mean differences from our values corrected to CCSD(T) were 8% (0.05 eV) for r²SCAN+rVV10, 10% for rev-vdW-DF2, 12% for ωB97M-V, 15% for RPBE-D3 and 17% for HSE06-D3. In 70 random cases, two searches that were at least as thorough as this one differed by over 0.05 eV in five (by up to 1.2 eV, or about 50%), and in a sixth only one of them found a minimum with the molecule whole. So a lower structure is missed in a few per cent or more. In 25 cases, 1.3 to 2 times the area moved the energy by 0.02 eV on average (1%), and 0.19 at most. In 27 cases on nine crystalline faces, a slab half as thick again moved it by 0.01 eV on average (1%) and 0.08 at most, but on rutile TiO₂(110) the thickness moved it by up to 0.3 eV (12%).", "adsorption_energy_eV": {"r²SCAN+rVV10": -0.71, "rev-vdW-DF2": -0.65, "RPBE-D3": -0.65, "HSE06-D3": -0.82, "ωB97M-V": -0.72}, "agreement": "The 5 functionals agree on the sign. They span 0.17 eV, or 24% of r²SCAN+rVV10's value.", "log10_of_the_desorption_rate_per_s": {"about": "Only an estimate, which takes the binding energy for the barrier. Its prefactor of 1e16 per second is assumed, and could be off by two or three powers of ten. Each 0.1 eV of error in the energy is about another, and r²SCAN+rVV10 mostly binds too strongly, so the true rate is probably higher, and may lie outside the range. A reaction may come first.", "150 °C": {"r²SCAN+rVV10": 8, "range_over_the_functionals": [6, 8]}, "300 °C": {"r²SCAN+rVV10": 10, "range_over_the_functionals": [9, 10]}}, "in_r²SCAN+rVV10": {"geometry": {"about": "A bond here is a distance within 0.4 Å of the sum of two covalent radii, or 0.3 Å with H.", "binding": "No atom of it is within bonding distance of the surface, and it has no ordinary hydrogen bond.", "pair_that_comes_nearest_to_a_bond_ang": {"adsorbate As to surface H": 2.32}, "height_of_its_lowest_C_over_the_outermost_O_ang": 1.24, "its_most_changed_bonds_free_and_adsorbed_ang": {"As–C": [[1.986, 1.97], [1.979, 1.969], [1.979, 1.969]]}, "largest_move_in_the_slab_but_for_H_ang": {"O": 0.22}, "shortest_distance_to_its_periodic_images_ang": 6.34}, "parts_of_the_energy_eV": {"straining_the_slab": 0.11, "straining_the_adsorbate": 0.02, "between_its_periodic_images_without_the_slab": 0.0, "joining_the_two_in_those_shapes": -0.84}, "rVV10's_term_within_the_whole_eV": -0.35, "bader_charges_e": {"net_on_the_adsorbate's_atoms": 0.09}, "dipole_of_the_free_adsorbate_debye": 1.11, "shift_of_the_vacuum_level_on_adsorption_eV": -0.41, "structure": {"about": "In Å, from the slab's nearest atom, with z along the outward normal.", "cell_ang": [[12.857, 0.0, 0.0], [-2.052, 12.692, 0.0], [0.0, 0.0, 32.0]], "adsorbate": ["As 1.78 0.39 1.44", "C 2.14 -2.09 2.91", "C 2.11 -0.58 3.12", "H 2.28 -2.61 3.85", "H 1.20 -2.44 2.47", "H 2.94 -2.39 2.24", "H 3.05 -0.22 3.55", "H 1.31 -0.29 3.80", "C 4.76 0.34 1.15", "C 3.45 -0.02 0.47", "H 4.87 -0.16 2.11", "H 5.61 0.04 0.53", "H 4.84 1.42 1.32", "H 3.36 0.46 -0.50", "H 3.40 -1.10 0.28", "C 2.23 3.21 0.89", "C 2.16 2.22 2.05", "H 3.05 2.96 0.21", "H 1.30 3.22 0.32", "H 2.40 4.22 1.26", "H 1.35 2.48 2.74", "H 3.08 2.21 2.63"], "nearest_atoms_of_the_slab": ["H 0.00 0.00 0.00", "O 3.09 -3.36 -0.78", "O 5.27 2.81 -1.11", "O 3.46 1.76 -2.78", "H 2.39 5.96 -0.78", "O 4.68 -1.64 -2.11", "H 6.18 2.77 -0.79", "Si 3.40 -2.62 -2.20", "O 0.94 1.61 -2.09", "O 1.49 6.01 -1.12", "Si 5.02 2.12 -2.57", "O 2.09 -1.74 -2.54", "H 5.06 5.28 -0.64", "O 2.12 3.94 -2.69", "O 5.82 0.72 -2.67", "O -0.67 -0.04 -0.72", "H 3.33 -4.30 -0.71", "H 0.57 -3.46 -0.70", "Si 1.99 2.37 -3.05", "Si 1.26 5.31 -2.58", "O 4.69 6.16 -0.79", "Si 5.73 -0.84 -3.05", "O 8.99 -0.40 -1.10", "O -0.28 4.90 -2.80"]}}, "orbital_levels_from_the_vacuum_eV": {"about": "A thin slab's edges differ from a thick crystal's, and may be those of either face. An empty level within 1.2 eV of the vacuum is left out.", "r²SCAN+rVV10": {"clean_slab_over_the_whole_zone": {"highest_filled": -8.31, "lowest_empty": -1.59}, "free_adsorbate": {"highest_filled": -5.5}, "with_the_adsorbate_on_the_mesh": {"highest_filled": -5.83, "shares_of_those_on_the_adsorbate": [0.82]}}, "HSE06": {"clean_slab_over_the_whole_zone": {"highest_filled": -9.17, "lowest_empty": -1.4}, "free_adsorbate": {"highest_filled": -5.97}, "with_the_adsorbate_on_the_mesh": {"highest_filled": -6.28, "shares_of_those_on_the_adsorbate": [0.82]}}}, "runs_below": "They are those on the slab with its adsorbate, and any that ran out of memory. The references' had like inputs, and are left out with their warnings. The first steps were stopped after six on purpose, which the DFT code can call a failure.", "run_times": ["run in the DFT code that needed more memory, 3 runs: 37 to 136 s each on 8 vCPUs (AMD EPYC).", "relaxations with a learned potential, and not DFT (134 atoms): 46 s on one shared H100.", "search for poses with the learned potential PET-MAD-S 1.6.0 and D3 (134 atoms): 1,806 s on 16 vCPUs (AMD EPYC).", "r²SCAN+rVV10 first steps from several poses in the DFT code, 3 runs (134 atoms): 273 to 601 s each on 8 vCPUs (AMD EPYC).", "r²SCAN+rVV10 relaxation, 4 runs (134 atoms): 337 to 576 s each on 8 vCPUs (AMD EPYC).", "r²SCAN+rVV10 single point, 2 runs (134 atoms): 104 to 155 s each on 16 vCPUs (AMD EPYC, Intel Xeon).", "rev-vdW-DF2 and RPBE single points (134 atoms): 80 s on 8 vCPUs (AMD EPYC).", "HSE06 single point (134 atoms): 18 s on one H200.", "ωB97M-V single point (134 atoms): 23 s on one H200."]}